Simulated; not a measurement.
{"formula": "EuTiO3", "space_group": "Pm-3m", "property": "band gap", "method": {"name": "HSE06, without phonons or spin–orbit coupling", "program": "our DFT code", "known_error": "In our tests on three rock-salt chalcogenides of divalent europium, HSE06's gap was 1 to 1.5 eV narrower than the measured one, and we have no test on its other compounds."}, "notes": ["Whether the gap is direct is judged in the zone of the magnetic cell, which is twice as large as the crystal's primitive cell and folds its bands.", "With divalent europium this gap depends on the code: VASP's is usually about 0.3 eV narrower than our DFT code's.", "HSE06 with spin–orbit coupling isn't set up here for magnets.", "The remaining notes are on the crystal's structure and ground state.", "A real form can lie above another if it is made at high pressure or temperature. DFT can also misrank two forms, as r²SCAN puts rutile above anatase, and hcp Co above bcc.", "r²SCAN can make the volume of a compound of divalent Eu 5% too small.", "r²SCAN can choose the wrong magnetic order in a metal."], "caution": "The crystal's structure or ground state is in some doubt; see the notes after the results.", "structure": {"cell": {"a": 3.899}, "sites": [["Eu", "1a", 0, 0, 0], ["Ti", "1b", 0.5, 0.5, 0.5], ["O", "3c", 0, 0.5, 0.5]], "relaxed_in": "r²SCAN", "starting_structure": "a measured one from the Crystallography Open Database"}, "values": {"band_gap_eV": 0.62, "gap_type": "direct", "least_direct_gap_eV": 0.62, "band_gap_with_spin_orbit_eV": null}, "ground_state": {"method": "r²SCAN", "program": "our DFT code", "energy_above_hull_meV_per_atom": 15, "band_gap_eV": 0.0, "magnetic_order": "antiferromagnetic", "kind_of_order_is_decided_in_this_method": false}, "notes_on_the_results": {"notes": ["The structure was relaxed as a metal's, since r²SCAN leaves it no gap.", "The remaining notes are on the crystal's structure and ground state.", "The crystal lies 15 meV per atom above another structure of this formula, one built by analogy with a form of CaTiO₃, in space group Pnma.", "The magnetic order is undecided, since the lowest states are too close to rank with confidence.", "r²SCAN puts europium's filled 4f states too high, which often closes a gap. In that functional the crystal's electrons nearly fill whole bands, so the real one may well be a semiconductor."]}, "run_times": {"this_property": ["Our DFT code, HSE06 single point with band energies, 2 runs (10 atoms, 5×5×5 k-mesh, spin-polarised): 24 s (bands at 2 k-points) and 27 s (bands at 3 k-points) on 16 vCPUs (AMD EPYC).", "Our DFT code, PBEsol+U single point (10 atoms, 3×3×3 k-mesh, spin-polarised): 3 s on 4 vCPUs (Intel Xeon).", "Our DFT code, HSE06 single point (10 atoms, 5×5×5 k-mesh, spin-polarised): 44 s on 16 vCPUs (AMD EPYC).", "Together these used 26 vCPU-minutes."]}}